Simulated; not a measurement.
{"material": "amorphous SiO₂/largely crystalline HfO₂ with an oxide layer of 75% Ca and 25% W", "family": "dipole layers between amorphous silica and largely crystalline hafnia", "design": {"dopant": "W", "codopant": "Ca", "share": 75}, "added_cations_1e14_per_cm2": {"Ca": 5.44, "W": 1.81}, "method": "Learned potentials made this structure. NEP89 quenched the two films, and PET-MAD relaxed them, and then, with every mass set to 25 u, melted the middle of the stack at 5000 K, held it at 3200 K for 4.5 ps, cooled it to 1400 K in 9 ps and then to 100 K, and relaxed it. r²SCAN at 500 eV (PAW, Γ point, dipole correction) then relaxed it for up to 12 steps, towards 0.12 eV/Å. Atoms tagged 0 stayed where the potentials put them, and those tagged 2 moved as one body. The undoped stacks' and crystalline oxides' values were calculated beforehand in the DFT code, with the same PAW files. A threshold shift is the vacuum step of a blank, which is the same stack with a layer of HfO₂, less this stack's.", "check_against_measurements": "This method missed its check: for six elements, differences between mean shifts were 0.32 V off, where 0.25 was allowed and predicting no change gives 0.44. That supports a large change's direction, and not its size. The other quantities are unchecked. No measured shift was compared for Ca. No measured shift was compared for W.", "limits": "There is no silicon channel, gate metal or fixed charge, and the layer was put at the interface by hand. The potentials have no explicit long-range electrostatics. PET-MAD's energies favour large dipoles more than r²SCAN's do, so it probably exaggerates differences between layers. The slab's free faces can set its gap. The melt's height is fixed by an assumed volume for each oxide, which the added thickness mostly repeats.", "note": "This is one small glass. Its step scatters from glass to glass by 0.6 to 1.2 V, depending on the layer, so only the mean of many is a prediction. A state's shares are as the DFT code divides it among the atoms, and another division would give other shares.", "zero_of_the_shifts": "The blank only adds HfO₂ to HfO₂, which should shift nothing, yet its vacuum step lies 0.26 ± 0.05 V from that of the stack with no layer, for an unknown cause. So the zero of these shifts is unsure by about that much, and those from the blank were mostly more negative than the measured ones.", "threshold_shift_of_all_cells_V": {"mean": -0.67, "standard_error": 0.084, "cells": 128, "mean_from_the_stack_with_no_layer": -0.406}, "r2SCAN": {"vacuum_step_hafnia_less_silica_eV": -1.14, "slab_gap_eV": 2.988, "highest_filled_state_shares": {"O": 0.96, "Si": 0.04, "Hf": 0.0, "W": 0.0, "Ca": 0.0}, "lowest_empty_state_shares": {"O": 0.37, "Si": 0.0, "Hf": 0.08, "W": 0.54, "Ca": 0.01}, "threshold_shift_V": 0.085, "largest_force_left_eV_per_angstrom": 0.098, "dopants": {"Ca": {"effective_coordination_number": 4.56, "oxygen_bond_angstrom": 2.342, "share_of_its_oxygens_on_Si": 0.32, "share_of_its_oxygens_on_Hf": 0.68}, "W": {"effective_coordination_number": 4.79, "oxygen_bond_angstrom": 1.837, "share_of_its_oxygens_on_Si": 0.0, "share_of_its_oxygens_on_Hf": 0.7}}, "Si_O_Si_bridges": 42, "oxygens_on_one_Si": 11, "O_O_bonds": 0}, "structure_from_the_learned_potentials": {"cell_angstrom": [10.5, 10.5, 29.0], "elements": "O Si O O O Si Si Si Si O O Si O O Si O O Si O O O Si O O O O O Si Si Si O O O O O Si O Si O Si O O O Si Si O O O Si Si O O Si O Si O O O O O O Si O O Si O O O O O O Si Hf O O Hf O Hf O Hf O O Hf O Hf O O O O O Hf Hf Hf O O Hf O O O Hf O Hf O Hf O O O O Hf Hf Hf Hf O Hf O O O Hf O O O O O Hf O Hf O O O O Hf O O O O Hf O O O O O Hf O O W Ca O Ca Ca Ca O O O Ca Ca O O O W O O O O O", "tags": "00010110100001111010110111100011010001011100000110011110100001100101011122221121112222111111222122112222111122111222211221212211111221112122221111111111111111111111", "positions_angstrom": [[9.705, 2.914, 5.207], [5.353, 4.503, 6.618], [2.316, 9.972, 5.732], [6.091, 3.887, 10.53], [0.91, 6.389, 7.548], [10.104, 7.252, 12.296], [4.046, 9.292, 12.942], [0.956, 6.766, 5.948], [2.075, 8.417, 11.012], [6.154, 0.969, 7.813], [7.594, 1.298, 5.645], [10.492, 2.656, 8.357], [0.578, 3.699, 7.262], [5.766, 9.166, 8.961], [5.102, 2.707, 11.028], [1.67, 7.366, 9.874], [1.794, 9.888, 10.315], [9.18, 1.547, 5.984], [7.672, 0.186, 11.384], [6.654, 5.392, 6.238], [1.217, 3.965, 11.519], [1.238, 5.66, 15.579], [1.204, 1.643, 8.735], [1.417, 4.804, 14.235], [9.576, 6.805, 13.743], [5.889, 2.034, 12.279], [3.299, 5.726, 11.784], [7.882, 5.614, 7.244], [3.874, 9.891, 6.268], [2.011, 6.292, 8.733], [0.086, 9.73, 14.337], [6.231, 6.511, 9.674], [5.508, 2.968, 6.101], [3.906, 1.475, 17.635], [10.183, 0.298, 5.634], [0.75, 9.684, 6.197], [4.953, 0.424, 5.566], [6.852, 7.935, 9.0], [9.308, 1.839, 7.582], [2.66, 4.54, 10.989], [9.86, 0.039, 9.98], [3.613, 3.225, 11.276], [0.666, 5.363, 5.125], [6.073, 1.426, 6.248], [3.725, 6.947, 6.431], [9.153, 5.271, 6.399], [5.13, 4.514, 8.239], [2.312, 4.856, 9.415], [10.129, 4.296, 11.137], [10.303, 4.247, 5.94], [4.221, 5.457, 5.973], [9.988, 3.539, 9.666], [0.804, 0.063, 9.206], [9.335, 3.574, 12.324], [6.303, 4.923, 9.295], [3.804, 10.355, 7.832], [9.977, 5.959, 11.239], [2.442, 7.147, 5.495], [4.506, 8.368, 6.193], [0.769, 9.697, 7.83], [0.193, 8.203, 5.731], [6.619, 0.574, 12.548], [5.505, 9.92, 12.664], [7.91, 7.113, 7.894], [4.909, 0.551, 8.782], [3.593, 8.513, 11.578], [7.689, 4.542, 8.465], [4.759, 1.414, 10.061], [3.37, 6.848, 8.027], [2.812, 10.256, 13.351], [8.096, 8.578, 9.785], [8.748, 9.632, 10.76], [0.952, 6.611, 23.436], [0.943, 2.609, 21.868], [0.951, 5.134, 22.052], [4.45, 1.357, 23.449], [6.202, 1.5, 19.209], [1.887, 9.174, 14.807], [2.701, 5.46, 23.868], [1.048, 2.453, 19.816], [2.998, 6.567, 19.613], [0.92, 6.161, 18.392], [6.199, 4.02, 22.342], [6.201, 0.208, 23.875], [0.948, 1.354, 23.448], [7.947, 10.387, 22.054], [2.885, 1.283, 19.848], [2.576, 3.792, 20.204], [2.619, 9.045, 20.139], [8.172, 3.685, 18.075], [4.56, 7.906, 19.681], [4.574, 2.536, 19.638], [7.95, 6.61, 23.439], [4.446, 7.858, 21.861], [0.95, 10.389, 22.047], [9.687, 5.096, 18.405], [2.698, 2.65, 23.823], [7.945, 2.61, 21.863], [10.228, 5.457, 16.216], [8.629, 6.75, 15.533], [6.202, 7.9, 23.816], [7.949, 1.358, 23.447], [4.45, 10.385, 22.06], [2.7, 4.018, 22.347], [9.164, 1.034, 19.622], [9.744, 1.939, 14.824], [4.396, 4.02, 18.271], [1.569, 7.242, 15.235], [6.199, 9.272, 22.344], [9.699, 9.274, 22.333], [8.951, 10.496, 14.967], [2.621, 4.963, 18.439], [0.758, 8.966, 18.237], [4.45, 6.605, 23.444], [2.693, 7.903, 23.814], [9.692, 2.654, 23.825], [7.945, 7.86, 21.854], [0.963, 7.593, 19.763], [9.506, 6.515, 19.914], [9.701, 5.465, 23.866], [4.449, 5.134, 22.053], [9.781, 3.709, 20.164], [9.7, 7.905, 23.804], [2.662, 10.273, 18.424], [4.446, 2.606, 21.863], [2.698, 9.271, 22.339], [7.881, 8.697, 15.442], [0.844, 0.888, 18.518], [8.296, 6.469, 17.651], [4.255, 9.003, 18.008], [7.757, 7.598, 19.582], [9.701, 0.21, 23.864], [6.2, 5.458, 23.867], [9.848, 9.056, 20.238], [2.212, 10.291, 16.374], [7.757, 2.615, 19.716], [2.695, 0.208, 23.867], [6.246, 8.908, 20.279], [7.949, 5.137, 22.051], [0.952, 7.859, 21.85], [6.196, 2.651, 23.818], [9.698, 4.022, 22.348], [6.208, 3.814, 20.278], [7.29, 5.434, 15.207], [9.709, 10.122, 18.618], [0.89, 2.816, 13.437], [4.074, 8.278, 14.259], [5.607, 8.966, 16.059], [3.339, 6.087, 13.849], [6.368, 4.878, 17.376], [6.026, 6.691, 18.996], [5.006, 0.433, 15.257], [2.702, 2.308, 15.082], [0.766, 1.881, 16.48], [7.965, 3.304, 14.071], [8.195, 9.13, 18.315], [7.443, 0.85, 13.899], [5.456, 3.156, 15.697], [4.244, 1.882, 15.895], [9.32, 8.646, 11.916], [2.581, 5.263, 16.45], [1.169, 7.877, 12.301], [0.962, 3.581, 18.115], [9.452, 0.287, 16.892]]}, "structure_after_r2SCAN": {"cell_angstrom": [10.5, 10.5, 29.0], "elements": "O Si O O O Si Si Si Si O O Si O O Si O O Si O O O Si O O O O O Si Si Si O O O O O Si O Si O Si O O O Si Si O O O Si Si O O Si O Si O O O O O O Si O O Si O O O O O O Si Hf O O Hf O Hf O Hf O O Hf O Hf O O O O O Hf Hf Hf O O Hf O O O Hf O Hf O Hf O O O O Hf Hf Hf Hf O Hf O O O Hf O O O O O Hf O Hf O O O O Hf O O O O Hf O O O O O Hf O O W Ca O Ca Ca Ca O O O Ca Ca O O O W O O O O O", "tags": "00010110100001111010110111100011010001011100000110011110100001100101011122221121112222111111222122112222111122111222211221212211111221112122221111111111111111111111", "positions_angstrom": [[9.705, 2.914, 5.207], [5.353, 4.503, 6.618], [2.316, 9.972, 5.732], [6.086, 3.895, 10.527], [0.91, 6.389, 7.548], [10.179, 7.277, 12.28], [4.118, 9.383, 12.9], [0.956, 6.766, 5.948], [2.128, 8.434, 10.993], [6.154, 0.969, 7.813], [7.594, 1.298, 5.645], [10.492, 2.656, 8.357], [0.578, 3.699, 7.262], [5.775, 9.176, 8.957], [5.109, 2.709, 11.026], [1.698, 7.382, 9.865], [1.83, 9.903, 10.3], [9.18, 1.547, 5.984], [7.754, 0.23, 11.391], [6.654, 5.392, 6.238], [1.237, 3.997, 11.516], [1.375, 5.835, 15.566], [1.204, 1.643, 8.735], [1.525, 4.99, 14.208], [9.663, 6.861, 13.734], [5.913, 2.048, 12.268], [3.35, 5.748, 11.665], [7.882, 5.614, 7.244], [3.874, 9.891, 6.268], [2.011, 6.292, 8.733], [0.214, 9.91, 14.293], [6.231, 6.514, 9.674], [5.508, 2.968, 6.101], [4.064, 1.614, 17.588], [10.183, 0.298, 5.634], [0.75, 9.684, 6.197], [4.953, 0.424, 5.566], [6.857, 7.938, 9.007], [9.308, 1.839, 7.582], [2.675, 4.538, 10.946], [9.877, 0.033, 9.944], [3.616, 3.223, 11.268], [0.666, 5.363, 5.125], [6.073, 1.426, 6.248], [3.725, 6.947, 6.431], [9.153, 5.271, 6.399], [5.13, 4.514, 8.239], [2.289, 4.838, 9.379], [10.149, 4.325, 11.132], [10.303, 4.247, 5.94], [4.221, 5.457, 5.973], [10.001, 3.546, 9.67], [0.825, 0.066, 9.197], [9.358, 3.644, 12.341], [6.303, 4.927, 9.292], [3.804, 10.355, 7.832], [10.025, 5.994, 11.219], [2.442, 7.147, 5.495], [4.506, 8.368, 6.193], [0.769, 9.697, 7.83], [0.193, 8.203, 5.731], [6.698, 0.623, 12.547], [5.603, 9.942, 12.628], [7.91, 7.113, 7.894], [4.909, 0.551, 8.782], [3.646, 8.547, 11.573], [7.689, 4.542, 8.465], [4.77, 1.417, 10.058], [3.37, 6.848, 8.027], [2.906, 10.377, 13.284], [8.078, 8.571, 9.832], [8.784, 9.64, 10.754], [1.153, 6.716, 23.412], [1.145, 2.714, 21.844], [1.153, 5.239, 22.028], [4.651, 1.462, 23.424], [6.379, 1.632, 19.157], [2.007, 9.342, 14.795], [2.903, 5.565, 23.844], [1.26, 2.588, 19.794], [3.192, 6.697, 19.563], [1.102, 6.272, 18.393], [6.4, 4.125, 22.318], [6.403, 0.314, 23.85], [1.149, 1.459, 23.423], [8.149, 10.492, 22.029], [3.088, 1.406, 19.817], [2.786, 3.924, 20.172], [2.818, 9.171, 20.115], [8.361, 3.789, 18.049], [4.751, 8.04, 19.651], [4.765, 2.676, 19.6], [8.152, 6.715, 23.414], [4.648, 7.963, 21.836], [1.151, 10.494, 22.022], [9.868, 5.212, 18.4], [2.9, 2.756, 23.798], [8.146, 2.715, 21.838], [10.381, 5.599, 16.222], [8.754, 6.858, 15.543], [6.404, 8.005, 23.792], [8.15, 1.464, 23.422], [4.652, 10.49, 22.035], [2.901, 4.124, 22.322], [9.286, 1.114, 19.592], [9.791, 2.081, 14.852], [4.576, 4.143, 18.21], [1.638, 7.426, 15.23], [6.401, 9.377, 22.32], [9.9, 9.38, 22.308], [9.071, 10.617, 14.958], [2.809, 5.089, 18.388], [0.953, 9.079, 18.216], [4.652, 6.71, 23.419], [2.895, 8.008, 23.789], [9.894, 2.76, 23.8], [8.147, 7.965, 21.829], [1.172, 7.708, 19.738], [9.69, 6.621, 19.902], [9.902, 5.57, 23.842], [4.65, 5.239, 22.029], [9.982, 3.809, 20.136], [9.902, 8.01, 23.779], [2.845, 10.404, 18.401], [4.648, 2.711, 21.839], [2.9, 9.376, 22.314], [8.024, 8.807, 15.426], [1.006, 1.0, 18.544], [8.452, 6.57, 17.658], [4.429, 9.138, 17.965], [7.938, 7.697, 19.552], [9.902, 0.316, 23.84], [6.401, 5.564, 23.842], [10.045, 9.165, 20.218], [2.336, 10.462, 16.354], [7.942, 2.719, 19.685], [2.896, 0.313, 23.843], [6.444, 9.016, 20.248], [8.151, 5.242, 22.026], [1.153, 7.964, 21.825], [6.398, 2.756, 23.793], [9.899, 4.127, 22.323], [6.398, 3.935, 20.243], [7.41, 5.556, 15.233], [9.887, 10.214, 18.606], [0.937, 2.968, 13.485], [4.132, 8.403, 14.239], [5.729, 9.078, 16.001], [3.348, 6.274, 13.692], [6.544, 5.001, 17.382], [6.183, 6.812, 18.958], [5.039, 0.527, 15.184], [2.786, 2.453, 15.063], [0.867, 1.986, 16.49], [7.998, 3.4, 14.124], [8.384, 9.213, 18.29], [7.513, 0.915, 13.901], [5.607, 3.226, 15.594], [4.348, 2.006, 15.836], [9.413, 8.675, 11.892], [2.738, 5.463, 16.411], [1.252, 7.88, 12.293], [1.17, 3.696, 18.082], [9.641, 0.359, 16.87]]}, "run_times": ["melt and quench of 2 cells with the learned potential PET-MAD, 64 runs (164 atoms): 2,000 to 4,723 s each on 4 vCPUs (AMD EPYC, Intel Xeon).", "r²SCAN relaxation, 128 runs (164 atoms): 108 to 701 s each on 16 vCPUs (AMD EPYC, Intel Xeon).", "HSE06 single point, 4 runs (164 atoms): 412 to 460 s each on 16 vCPUs (AMD EPYC)."]}